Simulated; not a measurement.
{"formula": "Ca2ZnGe3", "space_group": "P6_3/mmc", "property": "electric field gradients and quadrupole couplings", "method": {"name": "r²SCAN", "program": "dft", "known_error": "In our tests on 74 crystals, 83 quadrupole couplings of various elements lay typically 10% from the measured ones, and within 25% four times in five, though small ones can be far off."}, "notes": ["The gradients are for atoms at rest. Vzz is the tensor's principal value of largest size. A coupling is the size of eQVzz/h, for the isotope's tabulated quadrupole moment Q (Stone, IAEA, INDC(NDS)-0833, 2021). A site's number counts its element's sites in the structure's order."], "caution": "Some of these results are doubtful; see the notes after them.", "structure": {"cell": {"a": 4.174, "c": 17.697}, "sites": [["Ca", "4e", 0, 0, 0.1332], ["Zn", "2c", "1/3", "2/3", 0.25], ["Ge", "2d", "1/3", "2/3", 0.75], ["Ge", "4f", "1/3", "2/3", 0.0276]], "relaxed_in": "r²SCAN", "starting_structure": "a calculated one, made by putting other elements into a structure from the Materials Project or the Crystallography Open Database and relaxing it with the learned potential PET-OMat"}, "values": {"sites": {"Ca": {"Vzz_1e21_V_per_m2": 0.73, "asymmetry": 0.0, "isotope": "43Ca", "quadrupole_coupling_size_MHz": 0.715, "highest_NQR_line_MHz": 0.153}, "Zn": {"Vzz_1e21_V_per_m2": 11.4, "asymmetry": 0.0, "Vzz_axis": "along c", "isotope": "67Zn", "quadrupole_coupling_size_MHz": 33.6, "highest_NQR_line_MHz": 10.1}, "Ge1": {"Vzz_1e21_V_per_m2": 0.51, "asymmetry": 0.0, "isotope": "73Ge", "quadrupole_coupling_size_MHz": 2.4, "highest_NQR_line_MHz": 0.399}, "Ge2": {"Vzz_1e21_V_per_m2": -5.32, "asymmetry": 0.0, "isotope": "73Ge", "quadrupole_coupling_size_MHz": 25.2, "highest_NQR_line_MHz": 4.2}}}, "ground_state": {"method": "r²SCAN", "program": "dft", "energy_above_hull_meV_per_atom": 17, "magnetic_order": "none"}, "notes_on_the_results": {"notes": ["At Ca, Ge1 and Ge2, a coarser mesh of k-points may change the gradient by up to a quarter, or by 0.04 × 10²¹ V/m² where it is small."]}, "run_times": {"this_property": ["r²SCAN single point with electric field gradients (12 atoms, 900 k-points): 14 s on 16 vCPUs (AMD EPYC).", "r²SCAN single point with electric field gradients (12 atoms, 432 k-points): 18 s on 4 vCPUs (AMD EPYC).", "Together these used 4.9 vCPU-minutes."]}}